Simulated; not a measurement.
{"formula": "KBeCrO3", "space_group": "P2_1/m", "property": "refractive index and optical absorption", "method": {"name": "r²SCAN+U by independent particles, moved to HSE06's gap, without excitons, local fields, phonons or spin–orbit coupling", "program": "dft", "known_error": "We have no test on magnets, and in our tests on 54 other crystals with direct gaps over 1.2 eV, it missed the refractive index measured below the gap by 3% on average."}, "notes": ["In a magnet one shift for all transitions is crude, and those within an ion's own shell, which colour many such crystals, are missing.", "The onsets share the error of HSE06's gap. In our tests on 44 magnetic insulators of 3d metals, HSE06 missed the measured gap, mostly an edge of absorption, by 0.7 eV on average, and was usually too wide.", "The remaining notes are on the crystal's structure and ground state.", "In our tests on oxides, the gap in r²SCAN with a U missed measured ones by 0.5 eV on average, and was about as often too wide as too narrow.", "r²SCAN+U can choose the wrong magnetic order, or give one to a crystal that really has none."], "structure": {"cell": {"a": 7.096, "b": 3.001, "c": 7.273, "beta": 111.87}, "sites": [["K", "2e", 0.2153, 0.25, 0.2334], ["Be", "2e", 0.0823, 0.25, 0.6084], ["Cr", "2e", 0.6624, 0.25, 0.1422], ["O", "2e", 0.1422, 0.25, 0.8394], ["O", "2e", 0.5213, 0.25, 0.855], ["O", "2e", 0.8441, 0.25, 0.4507]], "relaxed_in": "r²SCAN+U (U = 1 eV on Cr)", "starting_structure": "a calculated one from the Alexandria database"}, "values": {"refractive_index_at_long_wavelengths": 1.78, "electronic_permittivity": 3.18, "refractive_index_at_589_nm": 1.81, "refractive_index_at_589_nm_by_polarisation": {"at 25° from c": 1.72, "at 47° from a": 1.85, "along b": 1.86}, "birefringence_at_long_wavelengths": 0.124, "birefringence_at_589_nm": 0.136, "abbe_number": 40, "onset_of_direct_absorption_at_1_per_μm_eV": 4.94, "onset_above_band_gap_eV": 0.07, "onset_of_direct_absorption_at_10_per_μm_eV": 5.3, "direct_absorption_at_589_nm_per_μm": 0, "efficiency_of_an_ideal_solar_cell_0.5_μm_thick_by_direct_absorption_percent": 0.0}, "ground_state": {"method": "r²SCAN+U", "program": "dft", "energy_above_hull_meV_per_atom": 36, "magnetic_order": "antiferromagnetic"}, "notes_on_the_results": {"notes": ["Every transition is moved up by 1.51 eV, which makes the least direct gap 4.87 eV, as in HSE06. That is also its band gap.", "The transition across r²SCAN+U's least direct gap is weak: its Kane energy 2|p|²/m is 0.06 eV, as a mean over polarisations. The first transition at that point whose mean Kane energy is 1 eV or more lies 2.48 eV higher.", "Some polarisation reaches 1 per μm at 4.88 eV, and at 5.20 eV all of them do, a spread of 0.32 eV. The first polarisation lies at 43° from a and the last at 25° from c, 86° apart. In between, the strongest absorption falls back to 1.3 per μm, at 5.10 eV.", "Up to 12 eV, the mean ε₂, smoothed by 0.1 eV, has peaks of 1.1 at 5.5 eV, 3.9 at 7.8 eV and 3.7 at 8.5 eV."]}, "run_times": {"this_property": ["HSE06 single point with band energies (24 atoms, 18 k-points, bands at 9 k-points, spin-polarised): 21 s on 16 vCPUs (AMD EPYC).", "r²SCAN+U single point with independent-particle optics (24 atoms, 120 k-points, 172 bands, k·p interpolation between the k-points, spin-polarised): 3.0 min on 16 vCPUs (Intel Xeon).", "r²SCAN+U single point with independent-particle optics (24 atoms, 120 k-points, 1 k-point for the optics, 56 empty bands, spin-polarised): 34 s on 16 vCPUs (Intel Xeon).", "Together these used 62 vCPU-minutes."]}}